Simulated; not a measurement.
{"formula": "PdAu2Ga3", "space_group": "Pmc2_1", "property": "relaxed structure and formation energy", "method": {"name": "r²SCAN", "program": "dft", "known_error": "On alloys and other crystals with few anions or none in our tests, it missed measured formation enthalpies by 0.05 eV per atom and volumes by 1.5% on average. Its competing phases and elements may have used any of our builds. Put on one zero, their energies agreed within 0.13 meV per atom in nine of ten, but about one magnetic run in fifty ended in another state."}, "notes": ["A learned potential took the relaxation's first steps, and DFT finished it. No distortion of lower symmetry was looked for, except any that an order of spins or orbitals brings, so the crystal may be unstable against one.", "The values with spin–orbit coupling rest on a further run, with no atom moved. All the others leave it out.", "The hull is built from a list of measured and predicted phases of these elements, in the same method. Most of those were relaxed by a learned potential and then loosely by DFT, which in a few left the potential's cell as it was.", "In our tests the cohesive energies of 22 transition metals missed by 0.4 eV per atom on average, and a compound carries its elements' errors in proportion.", "The states at the Fermi level are averaged over about 0.1 eV.", "A label such as Au1 counts that element's sites, in the structure's order.", "The formation energy is relative to fcc Pd (ferromagnetic in r²SCAN, unlike the real metal; the moments lower that metal by about 10 meV per Pd atom), fcc Au and α-Ga.", "Our list of phases has no other structure of this formula, so none was compared."], "structure": {"cell": {"a": 3.702, "b": 9.278, "c": 5.856}, "sites": [["Pd", "2a", 0, 0.1058, 0], ["Au", "2a", 0, 0.208, 0.4891], ["Au", "2b", 0.5, 0.4582, 0.507], ["Ga", "2a", 0, 0.3746, 0.8374], ["Ga", "2b", 0.5, 0.0521, 0.6961], ["Ga", "2b", 0.5, 0.2711, 0.1698]], "relaxed_in": "r²SCAN", "before_relaxation": {"source": "a calculated one from the Alexandria database", "space_group": "Pmc2_1", "cell": {"a": 3.722, "b": 9.341, "c": 6.002}, "sites": [["Pd", "2a", 0, 0.103, 0], ["Au", "2a", 0, 0.2092, 0.4818], ["Au", "2b", 0.5, 0.4571, 0.5049], ["Ga", "2a", 0, 0.3732, 0.8336], ["Ga", "2b", 0.5, 0.0561, 0.6969], ["Ga", "2b", 0.5, 0.2717, 0.1648]]}}, "values": {"formation_energy_eV_per_atom": -0.335, "energy_above_hull_meV_per_atom": 30, "cohesive_energy_eV_per_atom": 3.58, "band_gap_eV": 0.0, "states_at_fermi_level_per_eV_per_atom": 0.21, "unenhanced_sommerfeld_coefficient_mJ_per_K2_per_mol_of_atoms": 0.5, "density_g_per_cm3": 11.72, "volume_Å3_per_atom": 16.76, "magnetic_order": "none", "formation_energy_with_spin_orbit_eV_per_atom": -0.344, "band_gap_with_spin_orbit_eV": 0.0, "states_at_fermi_level_with_spin_orbit_per_eV_per_atom": 0.21, "dimensions_of_bonding": 3, "is_polar": true, "nearest_neighbours_Å": {"Au–Ga": 2.56, "Pd–Ga": 2.6}, "neighbours": {"Pd": "7 Ga (2 at 2.60, 4 at 2.62 and 1 at 2.67 Å) and 2 Au at 2.91 and 3.02 Å", "Au1": "5 Ga (1 at 2.56, 2 at 2.64 and 2 at 2.70 Å), 2 Pd at 2.91 and 3.02 Å and 2 Au at 2.97 Å", "Au2": "6 Ga at 2.61 to 2.79 Å and 4 Au (2 at 2.97 and 2 at 3.03 Å)", "Ga1": "5 Au (1 at 2.56, 2 at 2.61 and 2 at 2.79 Å), 1 Pd at 2.67 Å and 2 Ga at 2.85 Å", "Ga2": "4 Pd at 2.62 Å, 2 Au at 2.64 Å and 3 Ga (1 at 3.00 and 2 at 3.08 Å)", "Ga3": "2 Pd at 2.60 Å, 4 Au (1 at 2.63, 1 at 2.69 and 2 at 2.70 Å) and 3 Ga (2 at 2.85 and 1 at 3.00 Å)"}, "shortest_distances_of_other_pairs_Å": {"Pd–Pd": 3.53}, "lowest_mixture_of_other_formulas": [{"formula": "AuGa", "space_group": "Pnma", "share_of_atoms": 0.667, "formation_energy_eV_per_atom": -0.219, "structure_is_from": "the Materials Project"}, {"formula": "PdGa", "space_group": "P2_13", "share_of_atoms": 0.333, "formation_energy_eV_per_atom": -0.656, "structure_is_from": "the Materials Project"}], "energy_above_that_mixture_meV_per_atom": 30}, "notes_on_the_results": {"notes": ["The relaxed crystal is itself among the listed phases, one from Alexandria.", "No lower state came from starting with parallel spins."]}, "run_times": {"relaxation_and_ground_state": ["The learned potential PET-MAD, first guess at the structure, which DFT may not use (12 atoms): 12 s on 4 vCPUs (AMD EPYC).", "r²SCAN single point, 5 runs (12 atoms): from 24 s (48 k-points, spin-polarised) to 60 s (168 k-points, light settings) on 4 vCPUs, summing to 3.7 min.", "r²SCAN relaxation (12 atoms, 192 k-points, 7 steps): 80 s on 4 vCPUs (Intel Xeon 6975P-C).", "r²SCAN relaxation (12 atoms, 432 k-points, 7 steps): 30 s on 16 vCPUs (AMD EPYC).", "r²SCAN single point with band energies (12 atoms, 210 k-points, bands at 197 k-points): 28 s on 16 vCPUs (AMD EPYC).", "r²SCAN single point with density of states (12 atoms, 108 k-points, 864-point k-mesh for the density of states): 51 s on 4 vCPUs (Intel Xeon 6975P-C).", "r²SCAN+SOC single point with density of states (12 atoms, 108 k-points, 864-point k-mesh for the density of states): 6.5 min on 4 vCPUs (Intel Xeon Platinum 8375C).", "Together these used 66 vCPU-minutes."]}}